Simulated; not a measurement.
{"formula": "La2Si2O7", "space_group": "C2/m", "property": "electronic permittivity and Born charges", "method": {"name": "HSE06 perturbation theory, with the ions held, on the structure from r²SCAN", "program": "dft", "known_error": "In our tests of HSE06 on 19 crystals without moments, the electronic permittivity was typically 2% from the measured one, and at worst 35% too low."}, "notes": ["The indices and the reflectance, at normal incidence, hold well below the gap and above the vibrations, and the polarisability is by Clausius and Mossotti's relation. A single permittivity is a mean over directions, and the single index and the reflectance follow from the mean electronic permittivity. The principal indices are listed lowest first, and the birefringence is their spread.", "Tensors have x along a and y in the plane of a and b, and a Born tensor is that of the atom at its site's listed position, with a row for each direction of the field. An element's sites are numbered in the structure's order.", "The structure's stability wasn't tested in HSE06.", "The remaining notes are on the crystal's structure and ground state.", "The gap in r²SCAN is typically 20 to 30% too narrow, by our tests."], "caution": "The crystal's structure or ground state is in some doubt; see the notes after the results.", "structure": {"cell": {"a": 7.269, "b": 9.497, "c": 4.771, "beta": 100.81}, "sites": [["La", "4g", 0, 0.3029, 0], ["Si", "4i", 0.2116, 0, 0.4194], ["O", "2c", 0, 0, 0.5], ["O", "4i", 0.3647, 0, 0.7146], ["O", "8j", 0.2344, 0.1415, 0.2347]], "relaxed_in": "r²SCAN", "starting_structure": "a calculated one from the Alexandria database"}, "values": {"electronic_permittivity": 3.03, "refractive_index": 1.74, "principal_refractive_indices": [1.695, 1.758, 1.771], "birefringence": 0.076, "reflectance_below_the_gap": 0.073, "electronic_polarisability_Å3_per_formula_unit": 15.6, "electronic_permittivity_tensor": [[3.12, 0, 0.06], [0, 3.09, 0], [0.06, 0, 2.89]], "born_charges_e": [{"site": "La", "mean": 3.98, "tensor": [[4.33, 0, 0.21], [0, 4.21, 0], [0.22, 0, 3.42]]}, {"site": "Si", "mean": 3.48, "tensor": [[3.47, 0, 0.01], [0, 3.34, 0], [-0.06, 0, 3.62]]}, {"site": "O1", "mean": -2.04, "tensor": [[-3.42, 0, 0.56], [0, -1.26, 0], [0.53, 0, -1.43]]}, {"site": "O2", "mean": -2.15, "tensor": [[-1.66, 0, -0.75], [0, -2.24, 0], [-0.74, 0, -2.56]]}, {"site": "O3", "mean": -2.14, "tensor": [[-2.22, 0.09, 0.13], [0.18, -2.34, 0.82], [0.16, 0.78, -1.88]]}]}, "measured": ["Measured on La2Si2O7 (phase not stated): refractive index 1.752 (at 589 nm, least principal value).", "Measured on La2Si2O7 (phase not stated): refractive index 1.762 (at 589 nm, greatest principal value)."], "ground_state": {"method": "r²SCAN", "program": "dft", "energy_above_hull_meV_per_atom": 62, "magnetic_order": "none"}, "notes_on_the_results": {"notes": ["The remaining notes are on the crystal's structure and ground state.", "The crystal lies 62 meV per atom above another structure of this formula, in space group P4_1."]}, "run_times": {"this_property": ["HSE06 single point (11 atoms, 16 k-points): 9 s on 16 vCPUs (AMD EPYC).", "HSE06 DFPT permittivity and Born charges with their ground state (11 atoms, 16 k-points, 96-point k-mesh for the field's response in a reduced basis, 128-point k-mesh for the sum of the electric susceptibility, 12-point k-mesh for the exact exchange in that response): 13 min on 16 vCPUs (AMD EPYC).", "Together these used 3.6 vCPU-hours."]}}